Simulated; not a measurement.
{"formula": "BaPdAuIn2", "space_group": "P4/nmm", "property": "surface energy and work function", "of": {"face": "(1 0 1)", "termination": "Ba, with PdIn at 1.05 Å beneath it as cut"}, "method": {"name": "r²SCAN on a slab", "program": "dft", "known_error": "In our r²SCAN tests, work functions were 0.2 eV too low on average and up to 0.7 (37 faces of 16 crystals), and five elements' mean surface energies within 21% of measurement; compounds' are untested."}, "notes": ["The surface stress is rough: in our test on one face of a metal, it went from 0.8 to 1.9 N/m with the mesh and the thickness.", "The cut parts a slightly buckled plane of atoms, and a face that ends in the whole plane can have very different values.", "The cut breaks 17.3 Ba–In (3.69 to 3.75 Å), 6.9 Ba–Au (3.68 Å), 3.5 Au–In (2.84 Å), 3.5 Ba–Pd (3.56 Å), 3.5 In–In (3.41 Å) and 3.5 Pd–In (2.69 Å) bonds per nm², for the two new faces together.", "The slab is bare and stoichiometric. A learned potential (PET-OMat) chose its cut and starting positions, from which r²SCAN relaxed it, with its middle held. A reconstruction may have been missed, and no other thickness was tried.", "The values leave out spin–orbit coupling."], "values": {"surface_energy_J_per_m2": 0.82, "work_function_eV": 2.73, "tensile_surface_stress_averaged_over_directions_N_per_m": 0.6, "outer_atoms_move_out_from_slab_middle_A": {"Ba": -0.28}}, "structure": {"origin_choice": 2, "cell": {"a": 4.823, "c": 10.995}, "sites": [["Ba", "2c", 0.25, 0.25, 0.2385], ["Pd", "2a", 0.75, 0.25, 0], ["Au", "2c", 0.25, 0.25, 0.6369], ["In", "2b", 0.75, 0.25, 0.5], ["In", "2c", 0.25, 0.25, 0.8909]], "relaxed_in": "r²SCAN", "starting_structure": "a calculated one from the Open Quantum Materials Database", "slab": {"atoms": 30, "thickness_A": 13.3, "surface_cell": {"a": 4.82, "b": 12.01, "gamma": 90.0}}}, "ground_state": {"method": "r²SCAN", "program": "dft", "energy_above_hull_meV_per_atom": 2, "magnetic_order": "none"}, "notes_on_the_results": {"notes": ["Another cut of this face gives 0.85 J/m²."]}, "run_times": {"this_property": ["The learned potential PET-OMat, first guess at the structure, which DFT may not use (10 atoms): 14 s on 4 vCPUs (AMD EPYC).", "The learned potential PET-OMat, screening and relaxations of candidate slabs, 4 runs (at most 112 atoms): from 32 s (1 face) to 4.8 min (13 faces) on 16 vCPUs, summing to 7.3 min.", "r²SCAN relaxation in a fixed cell, 5 runs (cell with vacuum): from 17 s (10 atoms, 64 k-points, 4 steps) to 57 s (30 atoms, 24 k-points, 4 steps) on 16 vCPUs (AMD EPYC), summing to 3.4 min.", "r²SCAN single point, 8 runs: from 15 s (10 atoms, 864 k-points) to 60 s (30 atoms, 60 k-points, cell with vacuum) on 16 vCPUs (AMD EPYC), summing to 4.3 min.", "r²SCAN single point (10 atoms, 144 k-points, cell with vacuum): 25 s on 4 vCPUs (Intel Xeon).", "Together these used 4.0 vCPU-hours.", "These runs were for 5 cuts of its faces together."]}}